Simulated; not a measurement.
{"formula": "SiO2", "space_group": "Fd-3m", "property": "lattice thermal conductivity", "of": {"temperature_K": 300}, "method": {"name": "harmonic phonons by finite displacements in r²SCAN", "program": "Our DFT code for the forces and phonopy 4.13 for the interpolation, with our own scripts for the force constants and sums", "known_error": "In our tests of r²SCAN, 11 of 136 crystals with a measured structure had an imaginary mode, and in 7 crystals whose lowest mode was at 20i to 73i cm⁻¹, VASP's lay within 9 cm⁻¹ of it."}, "notes": ["The remaining notes are on the crystal's structure and ground state.", "The gap in r²SCAN is typically 20 to 30% too narrow, by our tests."], "caution": "Some of these results are doubtful; see the notes after them.", "structure": {"origin_choice": 2, "cell": {"a": 7.401}, "sites": [["Si", "8a", 0.125, 0.125, 0.125], ["O", "16c", 0, 0, 0]], "relaxed_in": "r²SCAN", "starting_structure": "a calculated one from the Materials Project"}, "values": {"conductivity_W_per_m_K": null}, "ground_state": {"method": "r²SCAN", "program": "our DFT code", "energy_above_hull_meV_per_atom": 25, "magnetic_order": "none"}, "notes_on_the_results": {"notes": ["No conductivity was calculated, since the Boltzmann equation needs every phonon to be real.", "There are imaginary modes at 7 of the 8 wavevectors that were calculated. The lowest calculated mode is 88i cm⁻¹ at Γ. It has 100% of its kinetic energy on O. O moves furthest. So the crystal would distort at 0 K, unless zero-point motion prevents it. Heat can make such a structure stable, which harmonic phonons can't show.", "The remaining notes are on the crystal's structure and ground state.", "The crystal lies 25 meV per atom above another structure of this formula, a measured one (COD 9005017) in space group P3_221."]}, "run_times": {"this_property": ["Our DFT code, r²SCAN single point, 8 runs: from 7 s (6 atoms, 256 k-points) to 23 s (12 atoms, 128 k-points) on 4 vCPUs (AMD EPYC), summing to 2.3 min.", "Our DFT code, r²SCAN single point, 16 runs (24 atoms, 64 k-points): 10 to 16 s each on 16 vCPUs (AMD EPYC), summing to 3.4 min.", "Our DFT code, r²SCAN DFPT permittivity and Born charges with their ground state (6 atoms, 5×5×5 k-mesh, further k-points of its own for the field's response): 9 s on 4 vCPUs (AMD EPYC).", "phonopy, phonon spectrum and thermal properties from given force constants (6 atoms): 2 s on 4 vCPUs (Intel Xeon).", "phonopy, phonon density of states from given force constants (6 atoms): 2 s on 4 vCPUs (Intel Xeon).", "Together these used 64 vCPU-minutes."]}}